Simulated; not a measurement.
{"formula": "KY2NbO6", "space_group": "C2/m", "property": "relaxed structure and formation energy", "method": {"name": "r²SCAN", "program": "dft", "known_error": "On oxides and halides in our tests, it missed measured formation enthalpies by 0.07 eV per atom and volumes by 1% on average. Its competing phases and elements may have used any of our builds. Put on one zero, their energies agreed within 0.13 meV per atom in nine of ten, but about one magnetic run in fifty ended in another state."}, "notes": ["A learned potential took the relaxation's first steps, and DFT finished it. No distortion of lower symmetry was looked for, except any that an order of spins or orbitals brings, so the crystal may be unstable against one.", "The hull is built from a list of measured and predicted phases of these elements, in the same method. Most of those were relaxed by a learned potential and then loosely by DFT, which in a few left the potential's cell as it was.", "In our tests the cohesive energies of 22 transition metals missed by 0.4 eV per atom on average, and a compound carries its elements' errors in proportion.", "A label such as Y1 counts that element's sites, in the structure's order.", "The formation energy is relative to bcc K, hcp Y (ferromagnetic in r²SCAN, unlike the real metal; the moments lower that metal by about 40 meV per Y atom), bcc Nb and O₂ molecules.", "Our list of phases has no other structure of this formula, so none was compared.", "In a wide-gap oxide of Ti, V, Nb, Ta, Mo or W, the gap in r²SCAN is typically 0 to 15% below the measured edge of absorption, by our tests."], "structure": {"cell": {"a": 12.255, "b": 5.558, "c": 8.496, "beta": 105.64}, "sites": [["K", "4i", 0.1156, 0, 0.4766], ["Y", "4i", 0.1273, 0, 0.9319], ["Y", "4i", 0.4135, 0, 0.8012], ["Nb", "4i", 0.3404, 0, 0.2972], ["O", "4g", 0, 0.2494, 0], ["O", "4i", 0.3296, 0, 0.5092], ["O", "8j", 0.0475, 0.2633, 0.7129], ["O", "8j", 0.2318, 0.2385, 0.1647]], "relaxed_in": "r²SCAN", "before_relaxation": {"source": "a guess, made by putting other elements into another crystal's structure, and relaxing or resizing it with learned potentials", "space_group": "C2/m", "cell": {"a": 12.241, "b": 5.554, "c": 8.52, "beta": 105.74}, "sites": [["K", "4i", 0.1149, 0, 0.4751], ["Y", "4i", 0.1281, 0, 0.932], ["Y", "4i", 0.4129, 0, 0.8013], ["Nb", "4i", 0.3406, 0, 0.2975], ["O", "4g", 0, 0.2495, 0], ["O", "4i", 0.3295, 0, 0.509], ["O", "8j", 0.0474, 0.2632, 0.7131], ["O", "8j", 0.2318, 0.2389, 0.1642]]}}, "values": {"formation_energy_eV_per_atom": -3.312, "energy_above_hull_meV_per_atom": 13, "cohesive_energy_eV_per_atom": 6.57, "band_gap_eV": 4.23, "gap_is_direct": false, "least_direct_gap_eV": 4.25, "density_g_per_cm3": 4.84, "volume_Å3_per_atom": 13.93, "magnetic_order": "none", "dimensions_of_bonding": 3, "is_polar": false, "nearest_neighbours_Å": {"Nb–O": 1.84, "Y–O": 2.22, "K–O": 2.56}, "neighbours": {"K": "7 O at 2.56 to 2.85 Å [2 more O at 3.44 Å]", "Y1": "8 O at 2.28 to 2.56 Å [YO₈ cube]", "Y2": "7 O (2 at 2.22, 4 at 2.38 and 1 at 2.42 Å)", "Nb": "5 O (1 at 1.84, 2 at 1.92 and 2 at 2.00 Å) [NbO₅ square pyramid]", "O1": "4 Y (2 at 2.22 and 2 at 2.28 Å)", "O2": "1 Nb at 1.84 Å, 1 Y at 2.42 Å and 3 K (1 at 2.56 and 2 at 2.85 Å)", "O3": "1 Nb at 1.92 Å, 2 Y at 2.36 and 2.38 Å and 2 K at 2.65 and 2.79 Å", "O4": "1 Nb at 2.00 Å and 3 Y (1 at 2.38, 1 at 2.44 and 1 at 2.56 Å)"}, "shortest_distances_of_other_pairs_Å": {"K–K": 2.97, "K–Nb": 3.34, "Y–Nb": 3.34, "Y–Y": 3.47, "K–Y": 3.6}, "lowest_mixture_of_other_formulas": [{"formula": "Y2O3", "space_group": "Ia-3", "share_of_atoms": 0.5, "formation_energy_eV_per_atom": -3.871, "structure_is_from": "the Materials Project"}, {"formula": "KNbO3", "space_group": "R3m", "share_of_atoms": 0.5, "formation_energy_eV_per_atom": -2.777, "structure_is_from": "the Materials Project"}], "energy_above_that_mixture_meV_per_atom": 13}, "notes_on_the_results": {"notes": ["Through its 8 O, Y1 shares edges with 8 Y and 3 Nb. Through its 7 O, Y2 shares edges with 6 Y and 1 Nb, and corners with 3 Nb. Through its 5 O, Nb shares edges with 4 Y, and corners with 3 Y. That count leaves out K.", "The relaxed crystal is itself among the listed phases, one built by analogy with a form of KNd₂NbO₆.", "No moments survive from a start with parallel spins.", "The band gap is indirect, from Γ to the zone-boundary point k = (0, 0, 0.5). The least direct gap lies at the zone-boundary point k = (0, 0, 0.5). Here k is in the reciprocal axes of the conventional cell."]}, "run_times": {"relaxation_and_ground_state": ["The learned potential PET-MAD, first guess at the structure, which DFT may not use (20 atoms): 15 s on 4 vCPUs (Intel Xeon).", "r²SCAN single point (20 atoms, 36 k-points, spin-polarised): 20 s on 4 vCPUs (Intel Xeon).", "r²SCAN single point (20 atoms, 162 k-points): 18 s on 16 vCPUs (Intel Xeon).", "r²SCAN relaxation (20 atoms, 36 k-points, 7 steps): 12 s on 16 vCPUs (AMD EPYC).", "r²SCAN single point with band energies, 2 runs (20 atoms, 36 k-points): 10 s (bands at 78 k-points) and 10 s (bands at 34 k-points) on 16 vCPUs (Intel Xeon).", "Together these used 16 vCPU-minutes."]}}